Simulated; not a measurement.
{"formula": "NbC", "space_group": "Fm-3m", "property": "core-level shift in X-ray photoemission", "of": {"line": "Nb 3d", "reference": "niobium, in space group 229"}, "method": {"name": "r²SCAN without spin–orbit coupling, with a core electron lifted to the Fermi level on one atom in a supercell of 32 atoms, and the valence electrons relaxed (ΔSCF). Our own script subtracts the reference crystal's result", "program": "VASP 6.6.1", "known_error": "In our tests on 43 lines of metals it missed the measured shifts by 0.3 eV on average, and Pd's and Pt's in intermetallics were about 0.6 too high."}, "notes": ["A positive shift is a higher binding energy than the reference's. The initial-state part is from the level's depth in the ground state, and the screening part is positive where the hole is screened less well than in the reference. Satellites, vibrations and surfaces are left out.", "The level's depth is from the crystal's own cell, and the screening part from two runs of the supercell with the same settings, with the hole and without. There the hole's atom is a species of its own, and the others may have softer PAW files.", "The reference was calculated at its measured structure."], "structure": {"cell": {"a": 4.482}, "sites": [["Nb", "4a", 0, 0, 0], ["C", "4b", 0.5, 0.5, 0.5]], "relaxed_in": "r²SCAN", "starting_structure": "a measured one from the Crystallography Open Database"}, "values": {"binding_energy_from_the_fermi_level_eV": 204.14, "binding_energy_shift_eV": 1.84, "initial_state_part_eV": 1.74, "screening_part_eV": 0.1, "counted_from": "the Fermi level", "reference_counted_from": "the Fermi level"}, "ground_state": {"method": "r²SCAN", "program": "our DFT code", "energy_above_hull_meV_per_atom": 5, "magnetic_order": "none"}, "run_times": {"this_property": ["VASP, r²SCAN ground state with its core levels, 2 runs: 19 s (1 atom, 23×23×23 k-mesh) and 23 s (2 atoms, 21×21×21 k-mesh) on 16 vCPUs (AMD EPYC).", "VASP, r²SCAN ΔSCF core-level binding energy from a ground state and a core-hole run, 2 runs (4×4×4 k-mesh): 3.7 min (32 atoms) and 7.2 min (27 atoms) on 16 vCPUs.", "Together these used 3.1 vCPU-hours.", "Its runs, timed or not, include those on its reference."]}}